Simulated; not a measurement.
{"step": "CH3CHCHC* → CH2CHCHC* + H*", "face": "TiN(100)", "about": "Part of a network of reactions for the thermal atomic layer deposition of TiN on itself. The slab was cut from the crystal at rev-vdW-DF2's lattice (a = 4.230 Å), and is 6.4 Å thick, with its lowest 50% of atoms held and N and Ti outermost. In rev-vdW-DF2 it had the lowest surface energy of 6 endings with the film's own formula, of 6 low-index faces that aren't polar, each in its smallest cell. In rev-vdW-DF2's tests of this slab with Cl, CO and an adatom, a finer k-mesh than the energies' moved an energy of adsorption by up to 0.03 eV (1.4%), a wider cell (where the site was the same) by 0.010 eV (0.5%), and more held layers by 0.12 eV (6.2%), where the percentages are of those energies' mean size. Its low work function can bring the program's warning of density in the vacuum, but 7.5 Å more vacuum moved the energies of NH₃, NH₂ and Br by under 0.001 eV (0.1% of their binding). Vibrations are taken on a rigid slab, so by the reduced mass the stretch of a bond to one of its N, other than H's, can be a quarter or more too low.", "method": "Plane-wave PAW DFT in our DFT code. rev-vdW-DF2 made the structures and vibrations, from starts that learned potentials proposed, and r²SCAN+rVV10, optB88-vdW and RPBE are single points on those structures. optB88-vdW is close kin to rev-vdW-DF2, so their agreement shows little, and RPBE has no dispersion, so it binds large fragments too weakly. A star marks what is adsorbed. Each fragment is alone in its cell on a clean face, where a film that grows is crowded and rough. Energies are electronic, with no zero-point energy unless they say so. The slab is Ti48N48, with its lowest 48 atoms held, in a cell of 1.07 nm² by 25 Å, with a dipole correction. Its k-mesh is 2×2 shifted for structures and 3×3 for energies, which are extrapolated from a Gaussian smearing of 0.2 eV. Each energy had a search for lower electronic states. rev-vdW-DF2's also tested for a magnet, and the other methods have spin only where it found one. Wavenumbers are with the slab held still, so by the reduced mass the stretch of a bond to one of its atoms is too low, by up to about half where that atom is much the lighter. Reactants and products are each at their lowest found, and apart, from runs that aren't among those timed here. Atoms count as bonded within 1.22 times the sum of their covalent radii plus 0.1 Å, and hollows of different stacking aren't told apart.", "search": "The learned potential PET-MAD began 18 scans and 40 guesses with the bonds half made, and refined the lowest, which it also tried at 24 other places. Another learned potential climbed from 32 copies of the lowest tops. DFT tried 2 of the lowest paths, and a lower one may exist. Moves between sites and conformers are taken to be faster than the step. One calculator jumped between all these structures, which is the likely cause of any warning on its trajectory's energy.", "known_errors": ["Against 15 barriers of small molecules on Ru, Rh, Ir and NiAl, derived from measurements (three are those of functionals that match molecular beams, one of them RPBE), the mean absolute error was 0.41 eV (46% of the mean size) in rev-vdW-DF2, 0.50 (55%) in r²SCAN+rVV10, 0.35 (39%) in optB88-vdW and 0.16 (18%) in RPBE. On average rev-vdW-DF2 put the 7 from the gas 0.56 eV (77%) too low, the 5 splittings on the surface 0.29 eV (31%) too low and the 3 recombinations 0.28 eV (22%) too high. In rev-vdW-DF2, 29 differences between them of over 0.2 eV (0.87 on average) were 58% off, and 86% had the right sign. So rev-vdW-DF2 missed our pass mark (0.2 eV and 25%, with differences under 50% off and 85% right in sign). RPBE met it. Trends between faces are barely tested. No measured case had a halogen, a precursor or a large ligand, or was on Mo or a silicide.", "A random 162 steps were searched again on PET-MAD alone, about three times as hard and from another seed. In rev-vdW-DF2 its top was over 0.1 eV lower (about 14% of a typical barrier) in 24, and that much higher in 11. Only 10 of the lower ones were converged saddles that lead to the products, and those were at most 0.5 eV lower.", "As a test of the program alone, VASP made r²SCAN+rVV10 single points on the same structures for 1099 steps of smaller fragments without spin. Its barriers differed from our DFT code's by a mean 0.004 eV (0.6% of their mean size), and by at most 0.03."], "outcome": "The top is a saddle that was converged on DFT's forces, with a negative curvature along its mode. DFT relaxations from its two sides gave the structures before and after it. Those could stop at 0.05 eV/Å, so either may be a shelf and no true minimum.", "top_above_the_reactants_eV": {"rev-vdW-DF2": 1.14, "r²SCAN+rVV10": 1.26, "optB88-vdW": 1.24, "RPBE": 1.31, "range": "0.17 eV, 14% of their mean size (0.12 eV without RPBE)"}, "reaction_energy_eV": {"rev-vdW-DF2": 0.66, "r²SCAN+rVV10": 0.62, "optB88-vdW": 0.6, "RPBE": 0.74, "range": "0.14 eV, 21% of their mean size (0.06 eV without RPBE)", "signs": "agree"}, "rates": {"about": "By transition-state theory, at kT/h over the highest in free energy of the top and the two sides, with no tunnelling, diffusion or count of equivalent paths. Where two fragments meet, a constant is per site, and is to be multiplied by both coverages. The adsorbate's atoms vibrate harmonically on a rigid slab, with imaginary modes and those under 50 cm⁻¹ raised to that, which understates the entropy of what is loosely bound.", "°C": [200, 300, 400], "forward": {"rev-vdW-DF2_zero_point_change_to_the_top_eV": -0.1, "rev-vdW-DF2_prefactor_over_the_top_at_300_°C_per_s": "1.8e+12", "log10_rate_constant_per_s": {"rev-vdW-DF2": [1.1, 3.0, 4.4], "r²SCAN+rVV10": [-0.2, 2.0, 3.6], "optB88-vdW": [0.0, 2.2, 3.7], "RPBE": [-0.7, 1.5, 3.1], "range": [1.8, 1.5, 1.3], "range_without_RPBE": [1.3, 1.0, 0.8]}}, "backward": {"rev-vdW-DF2_zero_point_change_to_the_top_eV": 0.02, "rev-vdW-DF2_prefactor_over_the_top_at_300_°C_per_s": "1.9e+12", "log10_rate_constant_per_s": {"rev-vdW-DF2": [6.9, 7.8, 8.4], "r²SCAN+rVV10": [5.3, 6.5, 7.3], "optB88-vdW": [5.2, 6.4, 7.3], "RPBE": [5.9, 7.0, 7.7], "range": [1.7, 1.4, 1.1], "range_without_RPBE": [1.7, 1.4, 1.1]}}}, "in_rev-vdW-DF2": {"apart": {"CH3CHCHC*": "C to 1 N and 2 Ti; C to 1 Ti", "CH2CHCHC*": "C to 1 N and 2 Ti; C to 1 Ti (×2)", "H*": "H to 1 Ti"}, "along_the_path": {"before": {"eV_against_the_top_on_the_structures_mesh": -0.89, "parting_C6–H9_Å": 1.11, "bonded": "C to 1 N and 2 Ti; C to 1 Ti"}, "top": {"eV_against_the_top_on_the_structures_mesh": 0.0, "parting_C6–H9_Å": 1.51, "bonded": "C to 1 N and 2 Ti; C to 1 Ti (×2); H to 1 N and 1 Ti"}, "after": {"eV_against_the_top_on_the_structures_mesh": -0.18, "parting_C6–H9_Å": 2.17, "bonded": "C to 1 N and 2 Ti; C to 1 Ti (×2); H to 1 N"}}, "at_the_top": {"bonds_to_the_slab_Å": {"C1–N(s)": [1.4], "C1–Ti(s)": [2.05, 2.29], "C2–Ti(s)": [2.56], "C6–Ti(s)": [2.5], "H9–N(s)": [1.25], "H9–Ti(s)": [1.99]}, "own_bonds_Å": {"C1–C2": 1.42, "C2–H3": 1.1, "C2–C4": 1.4, "C4–H5": 1.09, "C4–C6": 1.43, "C6–H7": 1.09, "C6–H8": 1.11}, "bader_charge_e": -0.24, "bader_charges_e": {"C1": -0.12, "C2": -0.13, "H3": 0.02, "C4": -0.04, "H5": 0.01, "C6": -0.26, "H7": 0.0, "H8": -0.01, "H9": 0.29}, "work_function_eV": {"clean": 3.17, "with_it": 3.34}, "d_band_centre_of_the_bonded_atoms_when_clean_eV": 0.79, "largest_move_of_a_slab_atom_Å": 0.18, "wavenumbers_cm-1": "1192i 121 185 211 300 400 418 509 579 646 752 794 867 949 974 1071 1128 1179 1241 1376 1412 1424 1490 2861 3024 3036 3055", "structure_Å": "C1 0.00 0.00 1.22; C2 0.88 -0.29 2.30; H3 1.22 0.60 2.85; C4 1.26 -1.53 2.80; H5 2.03 -1.54 3.58; C6 0.80 -2.79 2.29; H7 1.13 -3.69 2.82; H8 -0.30 -2.85 2.12; H9 1.69 -2.67 1.08; Ti(s) -0.68 1.44 -0.07; Ti(s) 1.89 -0.24 -0.05; N(s) -0.27 -0.85 0.14; Ti(s) 0.10 -2.95 -0.10; N(s) 2.28 -2.39 0.01"}}, "run_times": ["a search for a fragment's poses with the learned potential PET-MAD (105 atoms): 520 s on 16 vCPUs (AMD EPYC).", "a search for a step's saddles with the learned potential PET-MAD (105 atoms): 1,532 s on 16 vCPUs (Intel Xeon).", "rev-vdW-DF2 search for a saddle and its ends in our DFT code, with the learned potential PET-MAD choosing the steps (105 atoms): 672 s on 16 vCPUs (AMD EPYC).", "rev-vdW-DF2 relaxation of a slab in our DFT code (96 atoms): 72 s on 16 vCPUs (Intel Xeon).", "rev-vdW-DF2 single point on a slab in our DFT code, with a search for lower electronic states, 3 runs (96 to 105 atoms): 53 to 709 s each on 16 vCPUs (AMD EPYC, Intel Xeon).", "r²SCAN+rVV10 single point on a slab in our DFT code, with a search for lower electronic states, 2 runs (96 to 105 atoms): 141 to 1,125 s each on 16 vCPUs (AMD EPYC, Intel Xeon).", "optB88-vdW single point on a slab in our DFT code, with a search for lower electronic states, 2 runs (96 to 105 atoms): 53 to 98 s each on 16 vCPUs (AMD EPYC).", "RPBE single point on a slab in our DFT code, with a search for lower electronic states, 2 runs (96 to 105 atoms): 54 to 125 s each on 16 vCPUs (AMD EPYC, Intel Xeon).", "searches for saddles and their ends with a learned potential, and not DFT (105 atoms): 18 s on one shared H100.", "rev-vdW-DF2 force constants of an adsorbate by finite differences in our DFT code, 2 runs (105 atoms): 561 to 838 s each on 16 vCPUs (AMD EPYC, Intel Xeon)."]}